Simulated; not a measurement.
{"formula": "K4HfSe4", "space_group": "P4_2/nmc", "property": "Bader charges", "method": {"name": "r²SCAN+rVV10, with Bader's analysis of the density", "program": "our DFT code", "known_error": "In our tests on over 100 crystals, our DFT code's and VASP's mean charges of an element differed by 0.01 e in the median, and by about 0.3 e at most, in perchlorates, where our DFT code's match a calculation with all the electrons."}, "notes": ["A Bader charge is not an oxidation state: in a salt it's usually smaller, and in an alloy it also counts how the atoms share the space.", "Our own script averages the atoms' charges, and gives any maximum of the density on a bond between two like atoms of a non-metal or metalloid to those atoms.", "The values leave out spin–orbit coupling.", "The remaining notes are on the crystal's structure and ground state.", "The gap in r²SCAN+rVV10 is typically 20 to 30% too narrow, by our tests."], "caution": "The crystal's structure or ground state is in some doubt; see the notes after the results.", "values": {"mean_charges_e": {"K": 0.81, "Hf": 1.93, "Se": -1.29}, "mean_basin_volumes_Å3": {"K": 23.5, "Hf": 15.4, "Se": 48.9}}, "structure": {"origin_choice": 2, "cell": {"a": 9.177, "c": 7.269}, "sites": [["K", "8g", 0.25, 0.0269, 0.6037], ["Hf", "2a", 0.75, 0.25, 0.75], ["Se", "8g", 0.25, 0.5281, 0.0505]], "relaxed_in": "r²SCAN+rVV10", "starting_structure": "a calculated one from the Alexandria database"}, "ground_state": {"method": "r²SCAN+rVV10", "program": "our DFT code", "energy_above_hull_meV_per_atom": 6, "magnetic_order": "none"}, "notes_on_the_results": {"notes": ["The remaining notes are on the crystal's structure and ground state.", "The crystal lies 6 meV per atom above another structure of this formula, one built by analogy with a form of K₄SnSe₄, in space group Pnma."]}, "run_times": {"this_property": ["Our DFT code, r²SCAN+rVV10 single point with Bader charges (18 atoms, 72 k-points): 63 s on 4 vCPUs (Intel Xeon)."]}}